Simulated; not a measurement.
{"formula": "C10H8Cl2Cu2N2", "space_group": "P2_1/c", "property": "one free layer's structure and bands, and the energy to peel it off the crystal", "method": {"name": "r²SCAN+rVV10, with HSE06 for the gap that is marked so", "program": "dft", "known_error": "In our tests its exfoliation energies lay within the wide scatter of measurements for three crystals and 35% under the one measurement for a fourth, the gaps of 11 monolayers were on average a fifth narrower than tunnelling spectra give on a substrate (which itself narrows them), and the ionisation energies of three dichalcogenides were within 0.15 eV of the usual values on a substrate, so that with the narrow gaps their affinities came out 0.4 to 0.6 eV too large, while wide-gap BN's ionisation energy was 1.5 eV too small. Those tests were all without HSE06."}, "notes": ["Here k is in the reciprocal vectors of the layer's cell.", "The layer's values leave out spin–orbit coupling.", "The shortest contact between the crystal's layers is H–H.", "The layer was relaxed with about 14 Å of vacuum between its images, keeping its symmetry, and wasn't tested for distortions or unstable vibrations. Its cell is converged to about 0.3% by its stress, with any steps made between relaxations in fixed cells.", "The space group and the ground state are the bulk crystal's, as are the sizes of the errors in the later notes, though their warnings about the method hold for the layer too.", "The remaining notes are on the crystal's structure and ground state.", "r²SCAN binds monovalent Cu in halides too weakly against divalent Cu and the metal, by 0.3 to 0.5 eV for each Cu atom in our tests against measurement. So it makes the real CuCl, CuBr and CuI unstable, and halides with less Cu too stable.", "r²SCAN+rVV10 puts Cu's and Ag's filled d levels too high, so such a compound's gap is typically 0.6 to 1.1 eV too narrow, and can close."], "caution": "Some of these results are doubtful; see the notes after them.", "structure": {"free_layer": {"layer_group_in_its_standard_setting": "p-1", "cell": {"a": 3.676, "b": 12.371, "gamma": 95.68}, "columns": ["element", "x", "y", "height_Å"], "atoms": [["N", 0.8394, 0.7774, -0.424], ["N", 0.1606, 0.2226, 0.424], ["H", 0.0443, 0.7649, -2.332], ["H", 0.1574, 0.574, -2.141], ["H", 0.245, 0.4179, -1.905], ["H", 0.3454, 0.2275, -1.521], ["H", 0.6546, 0.7725, 1.521], ["H", 0.755, 0.5821, 1.905], ["H", 0.8426, 0.426, 2.141], ["H", 0.9557, 0.2351, 2.332], ["Cu", 0.7775, 0.9294, -0.678], ["Cu", 0.2225, 0.0706, 0.678], ["C", 0.9801, 0.7204, -1.414], ["C", 0.0436, 0.6129, -1.291], ["C", 0.1759, 0.3824, -0.938], ["C", 0.2348, 0.2752, -0.738], ["C", 0.9667, 0.557, -0.088], ["C", 0.0333, 0.443, 0.088], ["C", 0.7652, 0.7248, 0.738], ["C", 0.8241, 0.6176, 0.938], ["C", 0.9564, 0.3871, 1.291], ["C", 0.0199, 0.2796, 1.414], ["Cl", 0.3181, 0.0086, -1.682], ["Cl", 0.6819, 0.9915, 1.682]], "relaxed_in": "r²SCAN+rVV10"}, "bulk_crystal": {"cell": {"a": 3.661, "b": 12.656, "c": 11.197, "beta": 91.35}, "sites": [["N", "4e", 0.1197, 0.2223, 0.472], ["H", "4e", 0.139, 0.7358, 0.193], ["H", "4e", 0.2306, 0.5731, 0.6822], ["H", "4e", 0.2847, 0.0829, 0.1689], ["H", "4e", 0.3591, 0.2261, 0.6404], ["Cu", "4e", 0.2076, 0.0731, 0.4489], ["C", "4e", 0.0228, 0.0575, 0.9946], ["C", "4e", 0.0453, 0.7203, 0.6149], ["C", "4e", 0.0965, 0.6125, 0.6076], ["C", "4e", 0.1862, 0.1181, 0.0861], ["C", "4e", 0.2299, 0.2256, 0.0713], ["Cl", "4e", 0.3137, 0.4995, 0.15]], "relaxed_in": "r²SCAN+rVV10", "starting_structure": "a measured one from the Crystallography Open Database"}}, "values": {"exfoliation_energy_meV_per_Å2": 19.1, "exfoliation_energy_meV_per_atom": 37, "layer_band_gap_eV": 0.61, "layer_gap_is_direct": null, "layer_least_direct_gap_eV": 0.67, "layer_least_direct_gap_at": "k = (0, 0.5)", "layer_band_gap_hse06_eV": 1.42, "layer_ionisation_energy_eV": 3.82, "layer_electron_affinity_eV": 3.21, "layer_magnetic_order": "none", "layer_thickness_between_outermost_nuclei_Å": 4.66, "layer_strain_when_freed_percent": {"least": -6.1, "greatest": 4.0}, "layer_spacing_in_the_crystal_Å": 5.6, "shortest_contact_between_layers_Å": 2.63}, "ground_state": {"method": "r²SCAN+rVV10", "program": "dft", "energy_above_hull_meV_per_atom": 248, "magnetic_order": "none"}, "notes_on_the_results": {"notes": ["The layer's gap comes out indirect, with its valence top at k = (0, 0.5) and its conduction bottom at k = (0.5, 0), but by under 0.1 eV, too little for the method to settle.", "In HSE06, by the DFT code, at the same positions and without spin–orbit coupling, the layer's gap is 1.42 eV, direct or nearly so. The crystal's gap in HSE06 is 1.93 eV."]}, "run_times": {"this_property": ["r²SCAN+rVV10 single point, 8 runs: from 12 s (24 atoms, 27 k-points, cell with vacuum) to 46 s (48 atoms, 108 k-points) on 16 vCPUs (AMD EPYC), summing to 4.1 min.", "r²SCAN+rVV10 relaxation in a fixed cell, 11 runs: from 15 s (24 atoms, 27 k-points, cell with vacuum, 4 steps) to 1.8 min (48 atoms, 108 k-points, 7 steps) on 16 vCPUs (AMD EPYC), summing to 5.2 min.", "r²SCAN+rVV10 single point with band energies, 3 runs (24 atoms, 27 k-points, cell with vacuum): from 18 s (bands at 30 k-points) to 28 s (bands at 99 k-points) on 16 vCPUs (AMD EPYC), summing to 71 s.", "HSE06 single point with band energies, 2 runs: 32 s (24 atoms, 12 k-points, bands at 6 k-points, cell with vacuum) and 38 s (48 atoms, 32 k-points, bands at 1 k-point) on 32 vCPUs (AMD EPYC).", "Together these used 3.4 vCPU-hours."]}}